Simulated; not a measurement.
{"formula": "BaPtAuSb2", "space_group": "P2_1/m", "property": "electric field gradients and quadrupole couplings", "method": {"name": "r²SCAN+rVV10", "program": "dft", "known_error": "These runs use's own PAW data, which differ from the ground state's."}, "notes": ["The gradients are for atoms at rest. Vzz is the tensor's principal value of largest size. A coupling is the size of eQVzz/h, for the isotope's tabulated quadrupole moment Q (Stone, IAEA, INDC(NDS)-0833, 2021). A site's number counts its element's sites in the structure's order.", "Spin–orbit coupling is left out, which can move the gradients at and beside Pt, Au and Sb. In our tests it moved some heavy elements' by next to nothing, and Bi's in Bi₂Se₃ by over half.", "We haven't compared a gradient at Pt with measurement, so the known error doesn't cover it."], "caution": "Some of these results are doubtful; see the notes after them.", "values": {"sites": {"Ba": {"Vzz_1e21_V_per_m2": 3.17, "asymmetry": 0.82, "isotope": "137Ba", "quadrupole_coupling_size_MHz": 18.1, "highest_NQR_line_MHz": 10.0}, "Pt": {"Vzz_1e21_V_per_m2": -8.24, "asymmetry": 1.0}, "Au": {"Vzz_1e21_V_per_m2": -5.5, "asymmetry": 0.74, "Vzz_axis": "towards a neighbouring Sb", "isotope": "197Au", "quadrupole_coupling_size_MHz": 72.7, "highest_NQR_line_MHz": 39.5}, "Sb1": {"Vzz_1e21_V_per_m2": 7.91, "asymmetry": 0.3, "isotope": "121Sb", "quadrupole_coupling_size_MHz": 104, "highest_NQR_line_MHz": 30.6}, "Sb2": {"Vzz_1e21_V_per_m2": -22.3, "asymmetry": 0.24, "isotope": "121Sb", "quadrupole_coupling_size_MHz": 292, "highest_NQR_line_MHz": 86.7}}}, "structure": {"cell": {"a": 4.923, "b": 4.766, "c": 10.767, "beta": 91.54}, "sites": [["Ba", "2e", 0.2417, 0.25, 0.2419], ["Pt", "2e", 0.8165, 0.25, 0.0021], ["Au", "2e", 0.2536, 0.25, 0.6384], ["Sb", "2e", 0.303, 0.25, 0.893], ["Sb", "2e", 0.7495, 0.25, 0.5006]], "relaxed_in": "r²SCAN+rVV10", "starting_structure": "a calculated one from the Open Quantum Materials Database"}, "ground_state": {"method": "r²SCAN+rVV10", "program": "dft", "energy_above_hull_meV_per_atom": 95, "magnetic_order": "none"}, "notes_on_the_results": {"notes": ["By Löwdin's projections in the DFT code, Au's d orbitals hold 9.64 electrons, and dxy + dx²−y² − (dxz + dyz)/2 − dz² is 0.00, with z along the axis of Vzz. These counts move charge from anions to cations, so they compare only between sites with like neighbours, and to about 0.03 electron. A positive imbalance makes Vzz more positive, but uneven p orbitals, which aren't counted, often outweigh it.", "The gradient at Pt is what is left of large parts that cancel.", "The gradient at Au is less sure than the known error says. Those of linear gold(I) were 11 to 38% too small, and those of square-planar gold(III) up to 1.9 mm/s off, most of all where the measured one is near zero.", "At Ba, Pt, Sb1 and Sb2, a coarser mesh of k-points may change the gradient by up to a quarter, or by 0.04 × 10²¹ V/m² where it is small.", "Where the asymmetry is near 1, Vzz's sign and axis say little."]}, "run_times": {"this_property": ["r²SCAN+rVV10 single point with electric field gradients (10 atoms, 1,584 k-points): 2.0 min on 16 vCPUs (Intel Xeon).", "r²SCAN+rVV10 single point with electric field gradients on a coarser k-mesh as a check (10 atoms, 770 k-points): 3.9 min on 4 vCPUs (Intel Xeon).", "r²SCAN+rVV10 single point (10 atoms, 360 k-points): 32 s on 16 vCPUs (Intel Xeon).", "Together these used 56 vCPU-minutes."]}}